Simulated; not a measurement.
{"formula": "CuInTe2", "space_group": "I-42d", "property": "pair of antisites", "of": {"defect": "Cu and In on each other's sites", "charge": 0}, "method": {"name": "r²SCAN+rVV10 supercell, relaxed in a fixed cell", "program": "dft", "known_error": "It wasn't checked against measurement; in seven tests a larger cell changed it by up to 0.34 eV, and may change it by more where the two atoms aren't neighbours or leave their sites."}, "notes": ["Two nearby atoms of unlike elements, from among Cu, In and Te, were exchanged in a supercell of 64 atoms that repeats every 12.4 Å, and all atoms were relaxed in the fixed cell.", "Only the neutral defect was calculated, though in a crystal with a gap a charged one may cost less.", "The values leave out spin–orbit coupling.", "The remaining notes are on the crystal's structure and ground state.", "The ground state's two gaps alone don't show whether spin–orbit coupling has inverted the bands.", "r²SCAN+rVV10 puts Cu's and Ag's filled d levels too high, so such a compound's gap is typically 0.6 to 1.1 eV too narrow, and can close.", "With spin–orbit coupling a gap in r²SCAN+rVV10 is usually too narrow, unless the bands are inverted, so it needn't be nearer the real one than the gap without."], "structure": {"cell": {"a": 6.197, "c": 12.416}, "sites": [["Cu", "4a", 0, 0, 0], ["In", "4b", 0, 0, 0.5], ["Te", "8d", 0.2157, 0.25, 0.125]], "relaxed_in": "r²SCAN+rVV10", "starting_structure": "a measured one from the Crystallography Open Database"}, "values": {"energy_to_exchange_two_nearby_atoms_eV": 0.72}, "ground_state": {"method": "r²SCAN+rVV10", "program": "dft", "energy_above_hull_meV_per_atom": 0, "magnetic_order": "none"}, "notes_on_the_results": {"notes": ["The cheapest pair that stays exchanged is Cu–In (4.38 Å), whose exchange takes 0.72 eV.", "The mean distance to the atoms that were nearest to each site goes from 2.57 to 2.81 Å with In on Cu's site (4 Te) and from 2.81 to 2.57 Å with Cu on In's site (4 Te).", "The crystal's gap in r²SCAN+rVV10 is 0.46 eV, and the swap leaves no level deep in it, and no free electrons or holes.", "A learned potential (PET-OMat) gave DFT its first guesses, and found no other low minimum by pushing the atoms around this pair, leaving aside any in which it goes back. Also relaxed: Cu–Te (5.08 Å), 3.24 eV higher; Cu–Te (5.33 Å) from a pushed guess, 3.57 eV higher. Cu–Te (2.57 Å) and Cu–Te (5.21 Å) don't count, since on relaxing one of the two atoms goes back to its own site, or to another site of its element, or a like atom takes the site that it left. A further pair was relaxed only with that potential, which puts In–Te (2.81 Å) higher, though it can misrank them."]}, "run_times": {"this_property": ["The learned potential PET-OMat, relaxations of a supercell with an antisite pair, 2 runs (64 atoms, 3 defect positions): 37 to 83 s each on 16 vCPUs (Intel Xeon).", "r²SCAN+rVV10 relaxation in a fixed cell, 9 runs (64 atoms, 9 k-points): from 1.9 min (4 steps) to 6.3 min (24 steps) on 16 vCPUs (AMD EPYC), summing to 31 min.", "r²SCAN+rVV10 single point, 16 runs (64 atoms): from 99 s to 3.7 min (both of those: 9 k-points, spin-polarised) on 16 vCPUs (AMD EPYC), summing to 40 min.", "r²SCAN+rVV10 single point (8 atoms, 72 k-points): 10 s on 4 vCPUs (AMD EPYC).", "Together these used 20 vCPU-hours.", "Its runs, timed or not, include those on the perfect crystal."]}}